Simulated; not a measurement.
{"formula": "MnFe6Al5", "space_group": "Cmmm", "property": "plasma frequency and Fermi velocity", "method": {"name": "r²SCAN", "program": "The DFT code and BoltzTraP2 26.3.1", "known_error": "In our tests on 28 metals, its plasma frequencies missed the measured ones by 13% in the median and were mostly too high, most of all in the magnets Fe and FeSn, at 1.7 and 2.6 times the measured."}, "notes": ["BoltzTraP2 interpolated the bands from 828 irreducible k-points. The sums over the Fermi surface are at 300 K, without spin–orbit coupling. The plasma frequency is Drude's, unscreened. All electrons are taken to have one mean free path λ, which isn't calculated. Correlations that make electrons heavier are left out.", "These are the figures of the magnetic order that is given, and can change much with that order.", "The remaining notes are on the crystal's structure and ground state.", "r²SCAN puts the magnetic metals Cr, Fe and Co too low in energy beside many of their compounds, so one that has been made can seem unstable, most of all where that element is among its competing phases.", "r²SCAN can give a metal moments that are too large, or that the real one lacks, and can choose the wrong order."], "caution": "The crystal's structure or ground state is in some doubt; see the notes after the results.", "values": {"plasma_frequency_eV": 2.41, "rms_fermi_velocity_1e5_m_per_s": 2.14, "resistivity_times_mean_free_path_1e-16_ohm_m2": 19.7, "lowest_plasma_frequency_eV": 1.61, "highest_plasma_frequency_eV": 3.06, "resistivity_times_mean_free_path_along_best_axis_1e-16_ohm_m2": 12.9, "resistivity_times_mean_free_path_along_worst_axis_1e-16_ohm_m2": 43.6}, "structure": {"cell": {"a": 4.28, "b": 12.821, "c": 5.503}, "sites": [["Mn", "2a", 0, 0, 0], ["Fe", "4l", 0, 0.5, 0.2628], ["Fe", "8n", 0, 0.1664, 0.2431], ["Al", "2d", 0, 0, 0.5], ["Al", "4i", 0, 0.3382, 0], ["Al", "4j", 0, 0.3296, 0.5]], "relaxed_in": "r²SCAN", "starting_structure": "a calculated one from the Alexandria database"}, "ground_state": {"method": "r²SCAN", "program": "dft", "energy_above_hull_meV_per_atom": 108, "magnetic_order": "antiferromagnetic"}, "notes_on_the_results": {"notes": ["The plasma frequency is 3.06 eV along c, 2.35 along a and 1.61 along b, with a root mean square of 2.41.", "The resistivity times λ is 12.9 × 10⁻¹⁶ Ω m² along c, 19.4 along a and 43.6 along b, with a harmonic mean of 19.7.", "The remaining notes are on the crystal's structure and ground state.", "Against the structure on which the magnetic orders were first compared, the lowest one's relaxation strains the crystal by up to 1.6% and shifts atoms by up to 0.14 Å."]}, "run_times": {"this_property": ["r²SCAN single point with band energies, 9 runs (24 atoms, 288 k-points, spin-polarised): from 41 s (bands at 56 k-points) to 1.8 min (bands at 320 k-points) on 16 vCPUs (AMD EPYC), summing to 12 min.", "BoltzTraP2, band interpolation and Boltzmann transport, 4 runs (24 atoms, 26 bands): from 5 s (312 irreducible k-points) to 13 s (828 irreducible k-points) on 4 vCPUs, summing to 30 s.", "Together these used 3.1 vCPU-hours."]}}